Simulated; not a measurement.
{"formula": "Mn8O13F3", "space_group": "Pm", "property": "refractive index and optical absorption", "method": {"name": "r²SCAN+U by independent particles, moved to HSE06's gap, without excitons, local fields, phonons or spin–orbit coupling", "program": "dft", "known_error": "We have no test on magnets, and in our tests on 54 other crystals with direct gaps over 1.2 eV, it missed the refractive index measured below the gap by 3% on average."}, "notes": ["HSE06 can hold up moments and open a false gap in a compound that is really a metal, as many with one d electron or a mixed valence are.", "The onsets share the error of HSE06's gap. In our tests on 44 magnetic insulators of 3d metals, HSE06 missed the measured gap, mostly an edge of absorption, by 0.7 eV on average, and was usually too wide.", "The remaining notes are on the crystal's structure and ground state.", "In our tests on oxides, the gap in r²SCAN with a U missed measured ones by 0.5 eV on average, and was about as often too wide as too narrow.", "r²SCAN+U can choose the wrong magnetic order, or give one to a crystal that really has none."], "caution": "Some of these results are doubtful; see the notes after them.", "structure": {"cell": {"a": 4.548, "b": 5.838, "c": 9.088, "beta": 94.36}, "sites": [["Mn", "1a", 0, 0, 0], ["Mn", "1a", 0.0295, 0, 0.4867], ["Mn", "1b", 0.0285, 0.5, 0.9859], ["Mn", "1b", 0.0377, 0.5, 0.4824], ["Mn", "2c", 0.4981, 0.2413, 0.2482], ["Mn", "2c", 0.5665, 0.2512, 0.7209], ["O", "1a", 0.329, 0, 0.3418], ["O", "1a", 0.6787, 0, 0.1548], ["O", "1a", 0.742, 0, 0.631], ["O", "1b", 0.3249, 0.5, 0.3424], ["O", "1b", 0.7415, 0.5, 0.6324], ["O", "2c", 0.2048, 0.2506, 0.0948], ["O", "2c", 0.2291, 0.2512, 0.5843], ["O", "2c", 0.8333, 0.2505, 0.3893], ["O", "2c", 0.8396, 0.2491, 0.8835], ["F", "1a", 0.3685, 0, 0.8198], ["F", "1b", 0.3604, 0.5, 0.8261], ["F", "1b", 0.6824, 0.5, 0.1497]], "relaxed_in": "r²SCAN+U (U = 1.7 eV on Mn)", "starting_structure": "a calculated one from the Materials Project"}, "values": {"refractive_index_at_long_wavelengths": 3.17, "electronic_permittivity": 10.1, "refractive_index_at_589_nm": 2.4, "refractive_index_at_589_nm_by_polarisation": {"at 38° from a": 1.76, "along b": 2.6, "at 42° from c": 2.82}, "birefringence_at_long_wavelengths": 0.838, "birefringence_at_589_nm": 1.059, "abbe_number": null, "onset_of_direct_absorption_at_1_per_μm_eV": 0.85, "onset_above_band_gap_eV": 0.0, "onset_of_direct_absorption_at_10_per_μm_eV": 0.87, "direct_absorption_at_589_nm_per_μm": 15, "efficiency_of_an_ideal_solar_cell_0.5_μm_thick_by_direct_absorption_percent": 27.3}, "ground_state": {"method": "r²SCAN+U", "program": "dft", "energy_above_hull_meV_per_atom": 32, "magnetic_order": "antiferromagnetic"}, "notes_on_the_results": {"notes": ["Every transition is moved up by 0.48 eV, which makes the least direct gap 0.85 eV, as in HSE06. That is also its band gap.", "The transition across r²SCAN+U's least direct gap is weak: its Kane energy 2|p|²/m is 0.29 eV, as a mean over polarisations. No transition at that point up to 3.0 eV higher has a mean Kane energy of 1 eV. But absorption is strong just above that gap, so the transition across the least direct gap doesn't describe the edge.", "Some polarisation reaches 1 per μm at 0.85 eV, and at 1.13 eV all of them do, a spread of 0.28 eV. The first polarisation lies along b and the last at 39° from c, 90° apart.", "Up to 8 eV, the mean ε₂, smoothed by 0.1 eV, has peaks of 7.4 at 0.9 eV, 7.5 at 1.7 eV and 8.2 at 5.2 eV.", "Light of 589 nm lies above the direct gap, so the index there is the real part of a complex one, which we haven't tested and which can change fast with the wavelength. The mean index rises by 0.2401 from 656 to 486 nm, for an Abbe number of 5.8, which doesn't count, since the crystal absorbs at or near those wavelengths.", "Sunlight (AM1.5G) offers 52.3 mA/cm² above the band gap of 0.85 eV, of which a film 500 nm thick on a mirror, with no reflection at its front, absorbs 52.2. With only the radiative loss of a perfect absorber with that gap, a film's efficiency would be 27.3%. That is as uncertain as the absorption near the edge.", "The shift exceeds the gap that it corrects, so the strength of the absorption near the edge is uncertain. Where that absorption is strong, the index is uncertain too, even at long wavelengths. In a magnet one shift for all transitions is crude, and those within an ion's own shell, which colour many such crystals, are missing."]}, "run_times": {"this_property": ["HSE06 single point with band energies, 3 runs (48 atoms, 18 k-points, spin-polarised): from 86 s to 1.7 min (both of those: bands at 7 k-points) on 32 vCPUs (AMD EPYC), summing to 4.8 min.", "PBEsol+U single point, 6 runs (48 atoms, 8 k-points, spin-polarised): 15 to 30 s each on 4 vCPUs (AMD EPYC), summing to 2.4 min.", "PBEsol+U search for the lowest filling of the orbitals (48 atoms, 8 k-points, spin-polarised, light settings): 59 s on 4 vCPUs (AMD EPYC).", "r²SCAN+U single point with independent-particle optics (48 atoms, 80 k-points, 20-point k-mesh for the optics, 416 bands, k·p interpolation between the k-points, spin-polarised): 3.7 min on 16 vCPUs (AMD EPYC).", "r²SCAN+U single point with independent-particle optics (48 atoms, 80 k-points, 1 k-point for the optics, 133 empty bands, spin-polarised): 6.4 min on 16 vCPUs (AMD EPYC).", "Together these used 5.5 vCPU-hours."]}}